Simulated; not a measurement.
{"material": "P4/mmm CuAu(001) on I4/mmm Ba₄Sb₂O(001)", "family": "metals on semiconductors and insulators", "design": {"substrate": "Ba4Sb2O", "film": "CuAu", "fit": 1}, "method": "One abrupt interface between two stoichiometric slabs in vacuum, at 0 K, with the film strained to the substrate. Indices are on the axes of each space group's standard setting. Each crystal was relaxed beforehand in r²SCAN+rVV10 in VASP. The learned potential PET-MAD ranked its faces and endings, and with D3 chose the arrangement, and but for magnetic metals and some other magnets set the film's thinning and inner displacements and each slab's far face, which DFT holds as they are. r²SCAN+rVV10 in our DFT code (PAW, 480 eV, dipole correction) relaxed up to 6 Å on each side of the interface, and the same atoms of each slab alone, for up to three pairs of endings. The values are those of the pair with the highest work of separation less the cost of its two cuts, which is the potential's less what the bare slabs gain in DFT. Band edges are those of the unstrained bulk crystals in HSE06, plus any spin–orbit shift from r²SCAN in VASP, lined up by the atoms' potentials in each slab's middle, and followed to the interface along any field there.", "check_against_measurements": {"summary": "The barriers were compared with published measurements on 249 pairs, whatever face was measured and with a pair's two barriers related by its measured gap, and were 0.45 eV off for electrons and 0.53 for holes (root mean square), with the largest misses on wide gaps. Their differences between two substrates under one metal beat predicting none, though for electrons only narrowly without the gaps of over 5 eV, but those between two metals on one substrate didn't: they were 0.44 eV off against 0.38, though 70% of those measured at 0.2 eV or more had the right sign. The works were compared with those of 62 pairs, mostly from liquid drops on ceramics or glass and then raised by 28% (the median by which the solid metals' calculated surface energies exceed their liquids' measured surface tensions), and were 0.76 J/m² too high on average, most of all on nitrides, SiC and diamond, and their differences were worse than predicting none (1.04 against 0.54 J/m²). The dipole is unchecked. Where two metals' barriers were calculated to differ by 0.65 eV or more, the measured difference was typically a third of that, so a ranking of metals is the calculation's, and may not hold in real contacts. The 25 electron barriers that were calculated at 0.6 eV or less, with 1.5 eV or more for holes, were 0.5 eV too low on average. About a fifth of the library was added after this comparison: most of its magnets, ordered alloys and semimetals, every crystal of over 24 atoms, and those with Pr, Nd or a noble gas. Eleven electron barriers with those metals, seven of them Cr's, were then 0.77 eV off, or 0.43 without Cr on BN, which was 2.2 eV too low. Three more were stopped unfinished.", "properties": {"electron barrier": {"bar": "missed, with an error in a change of substrate of 0.63 eV, against a bar of 0.40 and 1.31 for predicting no change", "least_change_taken_as_resolved": "0.65 eV"}, "hole barrier": {"bar": "missed, with an error in a change of substrate of 0.80 eV, against a bar of 0.40 and 1.71 for predicting no change", "least_change_taken_as_resolved": "0.8 eV"}}, "failed": {"a barrier's change between two metals on one substrate": "an error of 0.44 eV, against a bar of 0.40 and 0.38 for predicting no change", "work of separation": "an error in a change of 1.04 J/m², against a bar of 0.45 and 0.54 for predicting no change"}}, "warnings": ["Nothing tests how far the two crystals would react in time, or whether this interface could be grown. Other faces, endings or oxygen contents can give very different values."], "caution": "Some of these results are doubtful; see the notes after them.", "substrate": {"formula": "Ba4Sb2O", "space_group": "I4/mmm", "face": "(001)", "cells_in_the_ending": 1, "outer_planes_before_relaxing": "Ba, Sb at 0.6 Å", "on_the_relaxed_bare_face": "each element's outermost atom lies at a depth of 0.0 Å for Ba, 0.5 Å for Sb and 2.6 Å for O", "hse06_gap_eV": 0.96, "r2scan_rvv10_gap_without_spin_orbit_coupling_eV": 0.91, "spin_orbit_coupling_included": true, "bare_ionisation_energy_eV": 3.45, "bare_electron_affinity_eV": 2.49}, "film": {"formula": "CuAu", "space_group": "P4/mmm", "face": "(001)", "cells_in_the_ending": 1, "outer_planes_before_relaxing": "Cu, Au at 1.7 Å", "on_the_relaxed_bare_face": "each element's outermost atom lies at a depth of 0.0 Å for Cu and 1.4 Å for Au", "note": "The lattice lengths are the unstrained crystal's, and the bare levels the strained film's.", "bare_work_function_eV": 4.4}, "fit": "13 cells of CuAu(001) on 4 of Ba₄Sb₂O(001), with [2-30] along [010], in 110.3 Å² and 188 atoms; the film is strained by +0.5% and +0.5% in the plane and −0.9% along its normal", "values": {"electron_barrier_eV": 0.25, "hole_barrier_eV": 0.7, "work_of_separation_J_per_m2": 1.53, "shortest_distance_across_A": 2.55, "interface_dipole_eV": 1.66}, "standard_errors": {}, "definitions": {"electron_barrier_eV": "The substrate's conduction edge less the Fermi level.", "hole_barrier_eV": "The Fermi level less the substrate's valence edge.", "work_of_separation_J_per_m2": "The energy to part the interface into two relaxed slabs, with the film still strained.", "shortest_distance_across_A": "The shortest distance between an atom of the substrate and one of the film.", "interface_dipole_eV": "How far joining raises the film's levels against the substrate's, from where a common vacuum level puts them."}, "search": ["the learned potential PET-MAD, with D3's dispersion, relaxed 32 placings of 2 pairs of endings, and has a work of separation of 1.73 J/m² for this one", "Ba₄Sb₂O ends, before relaxing and in one cell of its face, in Ba, Sb at 0.6 Å", "CuAu ends, before relaxing and in one cell of its face, in Cu, Au at 1.7 Å"], "other_endings": ["in the same DFT with CuAu ending in Au, Cu at 1.7 Å, which ranks 0.47 J/m² behind: electron barrier 0.43 eV, hole barrier 0.53 eV, dipole +2.09 eV and work of separation 1.08 J/m², with a bare work function of 5.01 eV for CuAu and Au–Sb nearest across (its joined cell's furthest atom, of Au, moved 0.30 Å)"], "bonding": "shortest distance across 2.55 Å (Cu–Sb, the film's atom first); contacts within 1.17 times their covalent radii and 0.7 Å of both atoms' shortest: Cu–Sb 8.2 per nm² at 2.55–2.88 Å, Cu–Ba 14.5 per nm² at 2.99–3.60 Å, Au–Ba 6.3 per nm² at 3.33–3.70 Å", "structure": {"cell_A": [[10.503, 0.0, 0.0], [0.0, 10.503, 0.0], [0.0, 0.0, 51.2]], "symbols": "Ba Sb Ba Ba O Sb Ba Ba Sb Ba Ba O Sb Ba Ba Sb Ba Ba O Sb Ba Ba Sb Ba Ba O Sb Ba Ba Sb Ba Ba O Sb Ba Ba Sb Ba Ba O Sb Ba Ba Sb Ba Ba O Sb Ba Ba Sb Ba Ba O Sb Ba Ba Sb Ba Ba O Sb Ba Ba Sb Ba Ba O Sb Ba Ba Sb Ba Ba O Sb Ba Ba Sb Ba Ba O Sb Ba Au Cu Au Cu Au Cu Au Cu Au Cu Au Cu Au Cu Au Cu Au Cu Au Cu Au Cu Au Cu Au Cu Au Cu Au Cu Au Cu Au Cu Au Cu Au Cu Au Cu Au Cu Au Cu Au Cu Au Cu Au Cu Au Cu Au Cu Au Cu Au Cu Au Cu Au Cu Au Cu Au Cu Au Cu Au Cu Au Cu Au Cu Au Cu Au Cu Au Cu Au Cu Au Cu Au Cu Au Cu Au Cu Au Cu Au Cu Au Cu Au Cu Au Cu Au Cu Au Cu", "substrate_atoms": 84, "positions_from_the_learned_potential_A": [[5.25, 5.25, 6.51], [2.63, 2.63, 7.08], [2.62, 10.5, 9.5], [0.0, 2.63, 9.5], [0.01, 0.0, 9.15], [2.63, 2.63, 12.13], [0.0, 0.0, 12.73], [2.63, 2.63, 15.63], [5.25, 5.25, 16.23], [0.0, 2.63, 18.74], [2.63, 0.0, 18.74], [2.63, 2.63, 18.74], [0.0, 0.0, 21.25], [2.63, 2.63, 21.85], [5.25, 5.25, 24.75], [2.63, 2.63, 25.35], [2.63, 0.05, 27.76], [10.5, 2.54, 27.76], [10.48, 10.5, 27.49], [2.62, 2.72, 30.42], [0.0, 10.49, 31.43], [5.25, 0.0, 6.51], [2.63, 7.88, 7.08], [2.62, 5.25, 9.5], [0.0, 7.88, 9.5], [0.01, 5.25, 9.15], [2.63, 7.88, 12.13], [0.0, 5.25, 12.73], [2.63, 7.88, 15.63], [5.25, 10.5, 16.23], [0.0, 7.88, 18.74], [2.63, 5.25, 18.74], [2.63, 7.88, 18.74], [0.0, 5.25, 21.25], [2.63, 7.88, 21.85], [5.25, 10.5, 24.75], [2.63, 7.88, 25.35], [2.64, 5.28, 27.84], [0.02, 7.91, 27.82], [10.49, 5.19, 27.85], [2.69, 8.12, 30.17], [10.3, 4.84, 30.59], [10.5, 5.25, 6.51], [7.88, 2.63, 7.08], [7.87, 10.5, 9.5], [5.25, 2.63, 9.5], [5.26, 0.0, 9.15], [7.88, 2.63, 12.13], [5.25, 0.0, 12.73], [7.88, 2.63, 15.63], [10.5, 5.25, 16.23], [5.25, 2.63, 18.74], [7.88, 0.0, 18.74], [7.88, 2.63, 18.74], [5.25, 0.0, 21.25], [7.88, 2.63, 21.85], [10.5, 5.25, 24.75], [7.88, 2.63, 25.35], [7.87, 10.49, 27.89], [5.24, 2.56, 27.85], [5.26, 0.0, 27.43], [7.68, 2.41, 30.53], [4.8, 0.19, 31.67], [10.5, 0.0, 6.51], [7.88, 7.88, 7.08], [7.87, 5.25, 9.5], [5.25, 7.88, 9.5], [5.26, 5.25, 9.15], [7.88, 7.88, 12.13], [5.25, 5.25, 12.73], [7.88, 7.88, 15.63], [10.5, 10.5, 16.23], [5.25, 7.88, 18.74], [7.88, 5.25, 18.74], [7.88, 7.88, 18.74], [5.25, 5.25, 21.25], [7.88, 7.88, 21.85], [10.5, 10.5, 24.75], [7.88, 7.88, 25.35], [7.88, 5.26, 27.65], [5.29, 7.97, 27.84], [5.28, 5.25, 27.91], [8.12, 7.84, 30.38], [5.52, 5.26, 30.65], [7.88, 3.08, 44.69], [8.29, 1.06, 43.06], [7.88, 3.08, 41.35], [8.29, 1.06, 39.67], [7.88, 3.08, 37.97], [8.36, 0.94, 36.27], [7.85, 3.05, 34.89], [8.22, 1.43, 32.9], [1.42, 3.89, 44.69], [1.82, 1.87, 43.06], [1.42, 3.89, 41.35], [1.82, 1.87, 39.67], [1.42, 3.89, 37.97], [1.87, 1.75, 36.26], [1.5, 3.81, 34.8], [1.77, 2.18, 32.82], [9.5, 5.51, 44.69], [9.9, 3.49, 43.06], [9.5, 5.51, 41.35], [9.9, 3.49, 39.67], [9.5, 5.51, 37.97], [9.95, 3.42, 36.33], [9.44, 5.55, 34.88], [9.86, 3.5, 33.29], [5.46, 4.7, 44.69], [5.86, 2.68, 43.06], [5.46, 4.7, 41.35], [5.86, 2.68, 39.67], [5.46, 4.7, 37.97], [5.76, 2.69, 36.29], [5.4, 4.7, 34.37], [6.24, 2.87, 32.79], [3.03, 6.31, 44.69], [3.44, 4.29, 43.06], [3.04, 6.32, 41.35], [3.44, 4.3, 39.67], [3.04, 6.31, 37.97], [3.53, 4.29, 36.28], [3.0, 6.29, 34.6], [3.31, 4.1, 32.79], [0.61, 7.93, 44.69], [1.02, 5.91, 43.06], [0.61, 7.93, 41.35], [1.02, 5.91, 39.67], [0.61, 7.93, 37.97], [1.04, 6.0, 36.3], [0.54, 8.12, 34.36], [0.84, 5.72, 33.26], [8.69, 9.55, 44.69], [9.09, 7.52, 43.06], [8.69, 9.55, 41.35], [9.1, 7.53, 39.67], [8.69, 9.55, 37.97], [9.12, 7.69, 36.24], [8.61, 9.58, 34.28], [9.06, 7.14, 32.8], [7.07, 7.12, 44.69], [7.48, 5.1, 43.06], [7.08, 7.12, 41.35], [7.48, 5.1, 39.67], [7.08, 7.12, 37.97], [7.34, 5.12, 36.34], [7.05, 7.1, 34.67], [7.7, 4.96, 33.07], [4.65, 8.74, 44.69], [5.06, 6.72, 43.06], [4.65, 8.74, 41.35], [5.06, 6.72, 39.67], [4.65, 8.74, 37.97], [5.01, 6.71, 36.26], [4.7, 8.9, 34.57], [4.93, 6.91, 33.05], [2.23, 10.35, 44.69], [2.63, 8.33, 43.06], [2.23, 10.35, 41.35], [2.63, 8.33, 39.67], [2.23, 10.35, 37.97], [2.59, 8.38, 36.17], [2.28, 10.43, 34.34], [2.77, 6.19, 31.84], [10.31, 1.47, 44.69], [0.21, 9.95, 43.06], [10.31, 1.47, 41.35], [0.21, 9.95, 39.67], [10.31, 1.47, 37.97], [0.22, 9.91, 36.24], [10.36, 1.32, 34.5], [0.66, 7.55, 31.69], [6.27, 0.66, 44.69], [6.67, 9.14, 43.06], [6.27, 0.66, 41.35], [6.67, 9.14, 39.67], [6.27, 0.66, 37.97], [6.71, 9.16, 36.27], [6.3, 0.66, 34.56], [6.91, 8.44, 32.54], [3.84, 2.27, 44.69], [4.25, 0.25, 43.06], [3.85, 2.28, 41.35], [4.25, 0.26, 39.67], [3.84, 2.28, 37.97], [4.23, 0.28, 36.27], [3.96, 2.2, 34.43], [2.75, 8.35, 32.88]], "relaxed_positions_A": [[5.25, 5.25, 6.51], [2.63, 2.63, 7.08], [2.62, 10.5, 9.5], [0.0, 2.63, 9.5], [0.01, 0.0, 9.15], [2.63, 2.63, 12.13], [0.0, 0.0, 12.73], [2.63, 2.63, 15.63], [5.25, 5.25, 16.23], [0.0, 2.63, 18.74], [2.63, 0.0, 18.74], [2.63, 2.63, 18.74], [0.0, 0.0, 21.25], [2.63, 2.63, 21.85], [5.25, 5.25, 24.75], [2.63, 2.63, 25.35], [2.62, 0.05, 27.76], [10.5, 2.55, 27.76], [10.48, 10.5, 27.42], [2.6, 2.7, 30.41], [-0.01, 10.46, 31.47], [5.25, 0.0, 6.51], [2.63, 7.88, 7.08], [2.62, 5.25, 9.5], [0.0, 7.88, 9.5], [0.01, 5.25, 9.15], [2.63, 7.88, 12.13], [0.0, 5.25, 12.73], [2.63, 7.88, 15.63], [5.25, 10.5, 16.23], [0.0, 7.88, 18.74], [2.63, 5.25, 18.74], [2.63, 7.88, 18.74], [0.0, 5.25, 21.25], [2.63, 7.88, 21.85], [5.25, 10.5, 24.75], [2.63, 7.88, 25.35], [2.63, 5.27, 27.85], [0.02, 7.91, 27.82], [10.49, 5.19, 27.74], [2.68, 8.1, 30.16], [10.3, 4.84, 30.62], [10.5, 5.25, 6.51], [7.88, 2.63, 7.08], [7.87, 10.5, 9.5], [5.25, 2.63, 9.5], [5.26, 0.0, 9.15], [7.88, 2.63, 12.13], [5.25, 0.0, 12.73], [7.88, 2.63, 15.63], [10.5, 5.25, 16.23], [5.25, 2.63, 18.74], [7.88, 0.0, 18.74], [7.88, 2.63, 18.74], [5.25, 0.0, 21.25], [7.88, 2.63, 21.85], [10.5, 5.25, 24.75], [7.88, 2.63, 25.35], [7.87, 10.48, 27.88], [5.24, 2.56, 27.86], [5.26, -0.0, 27.39], [7.67, 2.41, 30.56], [4.8, 0.19, 31.68], [10.5, 0.0, 6.51], [7.88, 7.88, 7.08], [7.87, 5.25, 9.5], [5.25, 7.88, 9.5], [5.26, 5.25, 9.15], [7.88, 7.88, 12.13], [5.25, 5.25, 12.73], [7.88, 7.88, 15.63], [10.5, 10.5, 16.23], [5.25, 7.88, 18.74], [7.88, 5.25, 18.74], [7.88, 7.88, 18.74], [5.25, 5.25, 21.25], [7.88, 7.88, 21.85], [10.5, 10.5, 24.75], [7.88, 7.88, 25.35], [7.88, 5.26, 27.67], [5.28, 7.95, 27.83], [5.27, 5.24, 27.81], [8.1, 7.83, 30.35], [5.5, 5.25, 30.68], [7.88, 3.09, 44.74], [8.29, 1.07, 43.11], [7.89, 3.09, 41.4], [8.29, 1.07, 39.72], [7.89, 3.09, 38.02], [8.38, 0.93, 36.29], [7.85, 3.06, 34.94], [8.25, 1.47, 32.95], [1.42, 3.9, 44.74], [1.83, 1.88, 43.11], [1.42, 3.9, 41.4], [1.83, 1.88, 39.72], [1.42, 3.9, 38.02], [1.9, 1.76, 36.3], [1.49, 3.81, 34.85], [1.76, 2.18, 32.86], [9.5, 5.52, 44.74], [9.9, 3.49, 43.11], [9.5, 5.52, 41.4], [9.9, 3.5, 39.72], [9.5, 5.52, 38.02], [9.95, 3.44, 36.39], [9.44, 5.56, 34.92], [9.87, 3.52, 33.34], [5.46, 4.71, 44.74], [5.86, 2.69, 43.11], [5.46, 4.71, 41.4], [5.87, 2.69, 39.72], [5.46, 4.71, 38.02], [5.75, 2.7, 36.33], [5.4, 4.71, 34.39], [6.23, 2.88, 32.84], [3.04, 6.32, 44.74], [3.44, 4.3, 43.11], [3.04, 6.32, 41.4], [3.44, 4.3, 39.72], [3.04, 6.32, 38.02], [3.54, 4.29, 36.32], [2.99, 6.28, 34.63], [3.28, 4.13, 32.82], [0.61, 7.94, 44.74], [1.02, 5.92, 43.11], [0.62, 7.94, 41.4], [1.02, 5.92, 39.72], [0.61, 7.94, 38.02], [1.05, 6.01, 36.33], [0.54, 8.13, 34.38], [0.84, 5.72, 33.28], [8.69, 9.55, 44.74], [9.1, 7.53, 43.11], [8.69, 9.56, 41.4], [9.1, 7.54, 39.72], [8.69, 9.56, 38.02], [9.12, 7.72, 36.27], [8.6, 9.58, 34.26], [9.09, 7.15, 32.82], [7.08, 7.13, 44.74], [7.48, 5.11, 43.11], [7.08, 7.13, 41.4], [7.48, 5.11, 39.72], [7.08, 7.13, 38.02], [7.33, 5.14, 36.37], [7.05, 7.12, 34.7], [7.71, 4.98, 33.12], [4.65, 8.75, 44.74], [5.06, 6.73, 43.11], [4.66, 8.75, 41.4], [5.06, 6.73, 39.72], [4.65, 8.75, 38.02], [5.02, 6.71, 36.3], [4.71, 8.91, 34.63], [4.93, 6.94, 33.09], [2.23, 10.36, 44.74], [2.63, 8.34, 43.11], [2.23, 10.36, 41.4], [2.63, 8.34, 39.72], [2.23, 10.36, 38.02], [2.58, 8.38, 36.21], [2.29, 10.44, 34.37], [2.8, 6.23, 31.89], [10.31, 1.48, 44.74], [0.21, 9.96, 43.11], [10.31, 1.48, 41.4], [0.21, 9.96, 39.72], [10.31, 1.48, 38.02], [0.22, 9.91, 36.27], [10.37, 1.33, 34.54], [0.71, 7.56, 31.73], [6.27, 0.67, 44.74], [6.67, 9.15, 43.11], [6.27, 0.67, 41.4], [6.67, 9.15, 39.72], [6.27, 0.67, 38.02], [6.72, 9.18, 36.32], [6.32, 0.69, 34.6], [6.91, 8.38, 32.54], [3.84, 2.28, 44.74], [4.25, 0.26, 43.11], [3.85, 2.28, 41.4], [4.25, 0.26, 39.72], [3.85, 2.28, 38.02], [4.22, 0.32, 36.31], [3.97, 2.22, 34.43], [2.77, 8.37, 32.94]], "largest_force_eV_per_A": 0.017}, "notes_on_the_results": {"known_limit": "Against measurements of liquid metals on crystals with a gap, this method's works of separation did worse than predicting no change. They are those of ideal, clean faces, and can be many times the measured ones, above all on diamond, SiC and nitrides. Our DFT code often warns that a k-mesh, which is shifted off Γ, lacks the crystal's symmetry. For 107 bulk crystals with that warning, the HSE06 gaps were within 0.1 eV of VASP's. Its effect on the slabs is untested. ", "warnings": ["The joined cell has rearranged, moving an atom of Cu in CuAu by 2.8 Å, and another search could end elsewhere.", "The crystals have begun to react or mix, and the values include that. These atoms have lost at least half of their shortest bonds to their own crystal, and are bonded to the other: 2 Ba of Ba₄Sb₂O (from O to Cu).", "The calculated cell of CuAu differs in shape from its measured one by over 5%, so the fit and the strains may not be the real crystal's."]}, "run_times": ["structure search with the learned potential PET-MAD and D3 (188 atoms): 565 s on 16 vCPUs (AMD EPYC).", "r²SCAN+rVV10 potentials and edges of a bulk crystal in our DFT code (7 atoms): 7 s on 16 vCPUs (AMD EPYC).", "HSE06 band edges of a bulk crystal in our DFT code (7 atoms): 7 s on 16 vCPUs (AMD EPYC).", "r²SCAN+rVV10 relaxation of a slab in our DFT code, 5 runs (84 to 188 atoms): 60 to 1,616 s each on 16 vCPUs (AMD EPYC, Intel Xeon).", "r²SCAN+rVV10 single point of a slab in our DFT code, 2 runs (188 atoms): 682 to 975 s each on 60 vCPUs (AMD EPYC).", "r²SCAN+rVV10 single point of a slab in our DFT code, 3 runs (84 to 104 atoms): 147 to 320 s each on 16 vCPUs (AMD EPYC)."]}